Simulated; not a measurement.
{"formula": "Co3Ge4", "space_group": "Pnma", "property": "relaxed structure and formation energy", "method": {"name": "r²SCAN", "program": "dft", "known_error": "On alloys and other crystals with few anions or none in our tests, it missed measured formation enthalpies by 0.05 eV per atom and volumes by 1.5% on average. Its competing phases and elements may have used any of our builds. Put on one zero, their energies agreed within 0.13 meV per atom in nine of ten, but about one magnetic run in fifty ended in another state."}, "notes": ["A learned potential took the relaxation's first steps, and DFT finished it. No distortion of lower symmetry was looked for, except any that an order of spins or orbitals brings, so the crystal may be unstable against one.", "The hull is built from a list of measured and predicted phases of these elements, in the same method. Most of those were relaxed by a learned potential and then loosely by DFT, which in a few left the potential's cell as it was.", "In our tests the cohesive energies of 22 transition metals missed by 0.4 eV per atom on average, and a compound carries its elements' errors in proportion.", "The states at the Fermi level are averaged over about 0.1 eV.", "A label such as Co1 counts that element's sites, in the structure's order.", "The formation energy is relative to ferromagnetic fcc Co (lower in r²SCAN than its usual form) and diamond Ge.", "r²SCAN puts the magnetic metals Cr, Fe and Co too low in energy beside many of their compounds, so one that has been made can seem unstable, most of all where that element is among its competing phases. In our tests, the formation energies of CoSb, Co₂P, Zr₂Co, HfCo₂, FeGe, FeSi and Cr₃Si lay about 0.1 to 0.2 eV per atom above measured ones, but those of Pt's alloys with Cr or Fe (CrPt₃, FePt, FePt₃ and Fe₃Pt) lay about as far below."], "structure": {"cell": {"a": 18.575, "b": 3.575, "c": 5.692}, "sites": [["Co", "4c", 0.0337, 0.25, 0.1798], ["Co", "4c", 0.1761, 0.25, 0.0015], ["Co", "4c", 0.3237, 0.25, 0.1239], ["Ge", "4c", 0.1449, 0.25, 0.3865], ["Ge", "4c", 0.2629, 0.25, 0.7105], ["Ge", "4c", 0.41, 0.25, 0.4368], ["Ge", "4c", 0.4504, 0.25, 0.9784]], "relaxed_in": "r²SCAN", "before_relaxation": {"source": "a guess, made by putting other elements into a known structure and scaling its cell", "space_group": "Pnma", "cell": {"a": 18.33, "b": 3.525, "c": 5.673}, "sites": [["Co", "4c", 0.032, 0.25, 0.1894], ["Co", "4c", 0.1763, 0.25, 0.0035], ["Co", "4c", 0.3257, 0.25, 0.1134], ["Ge", "4c", 0.1432, 0.25, 0.3868], ["Ge", "4c", 0.2683, 0.25, 0.7214], ["Ge", "4c", 0.4097, 0.25, 0.4286], ["Ge", "4c", 0.4506, 0.25, 0.9802]]}}, "values": {"formation_energy_eV_per_atom": -0.002, "energy_above_hull_meV_per_atom": 88, "cohesive_energy_eV_per_atom": 4.24, "band_gap_eV": 0.0, "states_at_fermi_level_per_eV_per_atom": 0.18, "unenhanced_sommerfeld_coefficient_mJ_per_K2_per_mol_of_atoms": 0.43, "density_g_per_cm3": 8.21, "volume_Å3_per_atom": 13.5, "magnetic_order": "none", "dimensions_of_bonding": 3, "is_polar": false, "nearest_neighbours_Å": {"Co–Ge": 2.27}, "neighbours": {"Co1 and Co3": "7 Ge at 2.32 to 2.61 Å and 3 Co at 2.80 to 2.99 Å", "Co2": "6 Ge (1 at 2.27, 1 at 2.31 and 4 at 2.43 Å) and 4 Co (2 at 2.80 and 2 at 2.83 Å)", "Ge1": "4 Co (1 at 2.27, 2 at 2.32 and 1 at 2.38 Å) and 4 Ge (2 at 2.57 and 2 at 2.67 Å)", "Ge2": "6 Co at 2.31 to 2.61 Å and 2 Ge at 2.67 Å", "Ge3": "6 Co at 2.39 to 2.49 Å and 1 Ge at 2.72 Å", "Ge4": "4 Co (2 at 2.48 and 2 at 2.49 Å) and 5 Ge (2 at 2.57, 2 at 2.58 and 1 at 2.72 Å)"}, "lowest_mixture_of_other_formulas": [{"formula": "CoGe", "space_group": "Pnma", "share_of_atoms": 0.857, "formation_energy_eV_per_atom": -0.104, "structure_is_by_analogy": true}, {"formula": "Ge", "share_of_atoms": 0.143}], "energy_above_that_mixture_meV_per_atom": 88}, "notes_on_the_results": {"notes": ["Another structure of this formula, one from Alexandria in space group C2/m, lies 11 meV per atom below the crystal. That structure has a formation energy of −0.012 eV per atom and 14.0 Å³ per atom, and is listed with 7 atoms in its primitive cell. On its own mesh of k-points, that structure's gap is zero in r²SCAN.", "No lower state came from starting with parallel or opposed spins."]}, "run_times": {"relaxation_and_ground_state": ["The learned potential PET-OMat, first guess at the structure, which DFT may not use (28 atoms): 7 s on 4 vCPUs (AMD EPYC).", "r²SCAN single point, 2 runs (28 atoms): 34 s (80 k-points, light settings) and 42 s (24 k-points, spin-polarised) on 4 vCPUs (AMD EPYC).", "r²SCAN single point, 13 runs: from 20 s (28 atoms, 96 k-points, light settings) to 82 s (28 atoms, 80 k-points, spin-polarised, light settings) on 16 vCPUs (Intel Xeon), summing to 10 min.", "r²SCAN relaxation (28 atoms, 120 k-points, 6 steps): 35 s on 16 vCPUs (Intel Xeon).", "r²SCAN single point with band energies (28 atoms, 144 k-points, bands at 140 k-points): 47 s on 16 vCPUs (Intel Xeon).", "Together these used 3.2 vCPU-hours."]}}